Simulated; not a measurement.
{"formula": "Pd15Sn4Bi", "space_group": "P4/mmm", "property": "Bader charges", "method": {"name": "r²SCAN, with Bader's analysis of the density", "program": "our DFT code", "known_error": "In our tests on over 100 crystals, our DFT code's and VASP's mean charges of an element differed by 0.01 e in the median, and by about 0.3 e at most, in perchlorates, where our DFT code's match a calculation with all the electrons."}, "notes": ["A Bader charge is not an oxidation state: in a salt it's usually smaller, and in an alloy it also counts how the atoms share the space.", "Our own script averages the atoms' charges, and gives any maximum of the density on a bond between two like atoms of a non-metal or metalloid to those atoms.", "Electrons between the atoms, as in an electride, count as an atom's unless the density has a maximum there.", "The values leave out spin–orbit coupling."], "structure": {"cell": {"a": 4.022, "c": 20.097}, "sites": [["Pd", "1a", 0, 0, 0], ["Pd", "2e", 0, 0.5, 0.5], ["Pd", "2g", 0, 0, 0.2022], ["Pd", "2g", 0, 0, 0.4007], ["Pd", "4i", 0, 0.5, 0.1046], ["Pd", "4i", 0, 0.5, 0.3018], ["Sn", "2h", 0.5, 0.5, 0.2046], ["Sn", "2h", 0.5, 0.5, 0.4016], ["Bi", "1c", 0.5, 0.5, 0]], "relaxed_in": "r²SCAN", "starting_structure": "a calculated one from the Alexandria database"}, "values": {"mean_charges_e": {"Pd": -0.28, "Sn": 0.86, "Bi": 0.69}, "mean_basin_volumes_Å3": {"Pd": 16.3, "Sn": 15.6, "Bi": 18.5}}, "ground_state": {"method": "r²SCAN", "program": "our DFT code", "energy_above_hull_meV_per_atom": 0, "magnetic_order": "none"}, "run_times": {"this_property": ["Our DFT code, r²SCAN single point with Bader charges (20 atoms, 676 k-points): 52 s on 16 vCPUs (Intel Xeon)."]}}